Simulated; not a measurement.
{"formula": "HfZr2Sn2", "space_group": "P4/mbm", "property": "optical response and colour of a metal", "method": {"name": "r²SCAN", "program": "dft", "known_error": "In our tests on 21 metals, its reflectance near 633 nm missed the measured one by 4 percentage points in the median, but by 19 to 28 in copper, TiN and AuAl₂, and in an earlier test by 38 in VN."}, "notes": ["The spectrum is that of independent particles, without local fields or spin–orbit coupling. The free electrons' damping isn't calculated, but taken as 0.1 eV. The transitions between bands are smeared by 0.1 eV, and their lifetimes, which would smooth peaks and dips, are left out.", "A reflectance is a flat surface's at normal incidence, and the colour is that of its mirror reflection in daylight. They and ε are means over polarisations. The film is free-standing and has that mean ε, and the sunlight is AM1.5G. The sphere is far smaller than the wavelength, and a value for a range is a mean over photon energy.", "The lowest plasmon is taken as the first energy at which ε₁ rises through zero with an ε₂ under 2, or under 5 if that zero is sharp. The strongest peak of energy loss can lie far higher. Over 8 eV ε₁ often grazes zero, so the plasmon can be many eV wide, and another zero could have counted. Its energy hasn't been tested against measurement."], "values": {"unscreened_plasma_energy_of_free_electrons_eV": 3.07, "least_unscreened_plasma_energy_over_polarisations_eV": 2.73, "polarisation_of_plasmon_and_onset": "along c", "lowest_plasmon_eV": 16.02, "interband_onset_eV": null, "reflectance_percent": {"450 nm": 44, "550 nm": 46, "633 nm": 49, "650 nm": 49}, "permittivity_at_633_nm": {"ε1": 4.1, "ε2": 19}, "interband_ε2": {"0.5 eV": 45, "0.75 eV": 35, "1 eV": 25, "1.25 eV": 24, "1.5 eV": 18, "2 eV": 18, "3 eV": 13, "5 eV": 9.7}, "colour_CIELAB": {"L*": 74, "a*": 3, "b*": 2, "C*": 3}, "sunlight_absorbed_by_an_opaque_piece_percent": 49, "daylight_through_a_10_nm_film_percent": 29, "width_of_hyperbolic_range_eV": 0.0, "absorption_of_a_small_sphere_in_water_um2_per_um3": {"400 to 700 nm": 15, "700 to 1350 nm": 6.1}, "mean_interband_ε2_from_800_to_2500_nm": 28}, "structure": {"cell": {"a": 7.61, "c": 3.893}, "sites": [["Hf", "2a", 0, 0, 0], ["Zr", "4h", 0.1669, 0.6669, 0.5], ["Sn", "4g", 0.3645, 0.8645, 0]], "relaxed_in": "r²SCAN", "starting_structure": "a calculated one from the Alexandria database"}, "ground_state": {"method": "r²SCAN", "program": "dft", "energy_above_hull_meV_per_atom": 63, "magnetic_order": "none"}, "notes_on_the_results": {"notes": ["The free electrons' plasma energy is 3.07 eV (2.7 across c and 3.7 along c). The plasmon is given for light polarised along c, where the crystal conducts best. That polarisation's ε₁ first rises through zero at 1.03 eV, but with an ε₂ of 20 that is too damped to count as a plasmon. The lowest zero that is sharp, or has little loss, is the plasmon at 16.02 eV.", "Up to 8 eV, the mean ε₂ of the transitions between bands has a local peak of 12 at 6.1 eV. For light polarised along c, the ε₂ of the transitions between bands is already over 1 at 0.3 eV, the lowest energy that is looked at, so no onset is given. A clear window, in which it stays under 1 just above the plasmon, is looked for only where the plasmon lies under 5 eV.", "At 633 nm, depending on the polarisation, it reflects 48% across c and 52% along c, a contrast of 4 points.", "The absorption of a small sphere of it in water has no strong, clear peak between 0.5 and 5 eV, but rises to 44 μm² per μm³ by 5 eV. The sphere's plasmon needs ε₁ near −3.5 and a small ε₂.", "From 5.54 eV to 6.00 eV, ε₁ is negative for one polarisation and positive for another, and that is the widest of several such stretches. But to count as hyperbolic it has to be larger in size than ε₂ in both, and no such range is 0.05 eV wide. Within that stretch it comes nearest at 5.74 eV, where ε is 1.9 + 13i across c and −1.5 + 11i along c."]}, "run_times": {"this_property": ["r²SCAN single point with independent-particle optics (10 atoms, 252 k-points, 63-point k-mesh for the optics, 174 bands, k·p interpolation between the k-points): 66 s on 4 vCPUs (AMD EPYC)."]}}